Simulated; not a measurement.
{"formula": "Zr4SnSi", "space_group": "P4/mcc", "property": "Bader charges", "method": {"name": "r²SCAN, with Bader's analysis of the density", "program": "our DFT code", "known_error": "In our tests on over 100 crystals, our DFT code's and VASP's mean charges of an element differed by 0.01 e in the median, and by about 0.3 e at most, in perchlorates, where our DFT code's match a calculation with all the electrons."}, "notes": ["A Bader charge is not an oxidation state: in a salt it's usually smaller, and in an alloy it also counts how the atoms share the space.", "Our own script averages the atoms' charges, and gives any maximum of the density on a bond between two like atoms of a non-metal or metalloid to those atoms.", "Electrons between the atoms, as in an electride, count as an atom's unless the density has a maximum there.", "The values leave out spin–orbit coupling."], "structure": {"cell": {"a": 6.776, "c": 5.531}, "sites": [["Zr", "8m", 0.1662, 0.3577, 0], ["Sn", "2a", 0, 0, 0.25], ["Si", "2c", 0.5, 0.5, 0.25]], "relaxed_in": "r²SCAN", "starting_structure": "a calculated one from the Alexandria database"}, "values": {"mean_charges_e": {"Zr": 0.81, "Sn": -1.42, "Si": -1.8}, "mean_basin_volumes_Å3": {"Zr": 19.3, "Sn": 26.9, "Si": 22.8}}, "ground_state": {"method": "r²SCAN", "program": "our DFT code", "energy_above_hull_meV_per_atom": 63, "magnetic_order": "none"}, "run_times": {"this_property": ["Our DFT code, r²SCAN single point with Bader charges (12 atoms, 360 k-points): 38 s on 4 vCPUs (AMD EPYC)."]}}